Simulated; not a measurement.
{"formula": "Ni3Rh2", "space_group": "Immm", "property": "magnetic ground state among collinear orders", "method": {"name": "r²SCAN", "program": "dft", "known_error": "On metals of V to Ni other than oxides and halides in our tests, it told rightly whether a magnet has a net moment or is an antiferromagnet in 82 of 96, made strong magnets' net moments 14% too large on average, and gave moments to 13 of 22 that have no magnetic order. Its competing phases and elements may have used any of our builds. Put on one zero, their energies agreed within 0.13 meV per atom in nine of ten, but about one magnetic run in fifty ended in another state."}, "notes": ["The moments are spins alone, and a site's is that within a sphere whose radius is about 0.4 of its atom's shortest bond.", "A label such as Ni1 counts that element's sites, in the structure's order.", "Moments that are too large can reverse the polarisation's sign, as they do in iron.", "In our tests r²SCAN made most magnetic metals' net moments too large, a few by over half. A weak moment can be several times too large, and even a large one may not be real."], "caution": "Some of these results are doubtful; see the notes after them.", "structure": {"cell": {"a": 2.602, "b": 3.61, "c": 12.872}, "sites": [["Ni", "2a", 0, 0, 0], ["Ni", "4i", 0, 0, 0.2006], ["Rh", "4i", 0, 0, 0.3968]], "relaxed_in": "r²SCAN", "starting_structure": "a calculated one from the Alexandria database"}, "values": {"magnetic_order": "ferromagnetic", "kind_of_order_is_decided_in_this_method": true, "net_moment_μB_per_formula_unit": 4.44, "magnetisation_T": 0.86, "site_moments_μB": {"Ni1": 0.97, "Ni2": 0.95, "Rh": 0.92}, "spin_polarisation_at_fermi_level_percent": -62, "list_of_orders": [{"order": "parallel spins", "energy_meV_per_magnetic_atom": 0}, {"order": "spins opposed in all of the Ni2–Rh pairs at 2.53 Å, none at 2.55 Å, all of the Ni2–Ni2 pairs at 2.56 Å and none of the Ni1–Ni2 pairs at 2.58 Å", "energy_meV_per_magnetic_atom": 53}, {"order": "spins opposed in half of the Ni2–Ni2 pairs at 2.56 Å and none of the Ni1–Ni2 pairs at 2.58 Å (0.7 μB on Ni and 0.1 μB on Rh)", "energy_meV_per_magnetic_atom": 70}]}, "ground_state": {"method": "r²SCAN", "program": "dft", "energy_above_hull_meV_per_atom": 18}, "notes_on_the_results": {"notes": ["By their coarse meshes of k-points, the list's energies can be several meV off.", "The polarisation is averaged over about 0.1 eV, and is negative since it favours the minority spin.", "This is the lowest state found from 23 collinear starts. The list's distances and energies, per Ni or Rh atom, are from rougher runs with fewer k-points, on the structure relaxed from parallel spins. With the two compared states relaxed and with the full k-points, the best other state lies 52 meV per Ni or Rh atom higher. The list leaves out further states, from +71 up.", "The ground state leaves out spin–orbit coupling, which is strong on Rh, and can change or remove the moments, and with them the order and any gap."]}}